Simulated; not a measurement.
{"formula": "RhSbSe", "space_group": "P2_13", "property": "point defect", "of": {"defect": "F on Se's site"}, "method": {"name": "r²SCAN supercell at one k-point, searched from several starting structures in PBEsol, corrected for its size, and set against HSE06's band edges", "program": "VASP 6.6.1, with our DFT code for the band edges and the permittivity, and pydefect 0.10.1 for the correction", "known_error": "Twenty donors' levels were 0.15 eV from measured ones on average, but the seven deeper than 0.1 eV were 0.4 off and the worst 1.4; formation energies were 0.5 eV off for Schottky and Frenkel pairs, nearly all in halides, and a like calculation of neutral oxygen vacancies was 0.8 eV off."}, "notes": ["Charges from +1 to −1 were calculated, in a supercell of 48 atoms whose images lie 10.8 Å apart. There, at one mean-value k-point, away from Γ, VASP relaxed ten defect structures with PBEsol, and then, with r²SCAN, the best at each charge that the defect held. A relaxation stops, often at its first step in the second functional, once it is predicted to gain under 4 meV more in the first or 8 meV in the second, and that gain is counted. One that runs out of steps may have up to 50 meV left. The size correction (after Kumagai and Oba) uses a static permittivity of 25.", "F₂ is taken as no richer than at 1000 K and 1 bar, and all else is at 0 K.", "Only the nearest neighbours are listed, so longer bonds may be left out."], "caution": "Some of these results are doubtful; see the notes after them.", "structure": {"cell": {"a": 6.224}, "sites": [["Rh", "4a", 0.2539, 0.2539, 0.2539], ["Sb", "4a", 0.6271, 0.6271, 0.6271], ["Se", "4a", 0.8713, 0.8713, 0.8713]], "relaxed_in": "r²SCAN", "starting_structure": "a calculated one from the Materials Project"}, "values": {"host_band_gap_eV": 1.19, "stable_charges": [1, 0], "further_charges_may_be_stable": true, "transition_levels": [{"charges": "+1/0", "above_valence_band_eV": 1.14, "below_conduction_band_eV": 0.05, "kind": "shallow donor"}], "formation_energy_with_fermi_level_at_valence_band_top_eV": {"+1": 0.67, "0": 1.81}, "formation_energy_with_fermi_level_in_mid_gap_eV": 1.27, "growth_for_these_energies": {"favours_the_defect": "most", "chemical_potentials_from_elements_at_0_K_eV": {"F": -2.96, "Se": -0.82}, "in_equilibrium_with": ["solid SbF₃ from the Materials Project", "solid Rh₃Sb₂ from our own calculations"]}}, "ground_state": {"method": "r²SCAN", "program": "our DFT code", "energy_above_hull_meV_per_atom": 0, "magnetic_order": "none"}, "notes_on_the_results": {"notes": ["Aligned by the mean electrostatic potential, HSE06's valence-band top lies 0.24 eV below r²SCAN's, and its conduction-band bottom 0.07 eV above r²SCAN's, whose gap is 0.89 eV with the supercell's settings. These values leave out spin–orbit coupling, which narrows the ground state's gap by 0.05 eV. Unless it is said below, a deep level stays put while those edges move, so its depth changes by that edge's shift.", "The level (+1/0) is shallow: no deeper state of its electron was found by a search that began in PBEsol, and a hydrogen-like model with a calculated band mass of 2.3 free-electron masses binds it by roughly 0.051 eV.", "At a charge of +1, it has 1 Sb at 2.10 Å and 1 Rh at 2.71 Å, where Se had 3 Rh at 2.57 Å and 1 Sb at 2.63 Å (of which 2 Rh are now 2.77 to 2.80 Å away), and lies 0.5 Å off the site.", "This method can miss carriers that trap themselves on low-spin Co in its oxides, so it may miss one on Rh here, and a shallow level may in truth be deep. At a charge of −1 the extra electrons spread widely from each of the search's usual starting structures that settled in PBEsol, whose conduction band lies too low. So four distorted starting structures were relaxed again at a k-point where that band lies 0.12 eV higher. None gave a settled structure with those electrons localised in the gap. A DX centre isn't ruled out.", "The remaining notes are on the crystal's structure and ground state.", "Without spin–orbit coupling, a narrow gap in r²SCAN of a compound of Sb, Te, Hg or Tl can be too wide as well as too narrow."]}, "run_times": {"this_property": ["Our DFT code, HSE06 single point with band energies (12 atoms, 54 k-points, bands at 5 k-points): 1.7 min on 16 vCPUs (AMD EPYC).", "Our DFT code, HSE06 single point (12 atoms, 54 k-points): 33 s on 16 vCPUs (AMD EPYC).", "Our DFT code, r²SCAN single point with band energies (12 atoms, 5×5×5 k-mesh, bands at 4 k-points): 10 s on 4 vCPUs (AMD EPYC).", "Our DFT code, r²SCAN DFPT Γ-point phonons, permittivity and Born charges with their ground state (12 atoms, 5×5×5 k-mesh, further k-points of its own for the field's response): 73 s on 16 vCPUs (AMD EPYC).", "pydefect, finite-size charge corrections, 9 runs: 2 s each on 4 vCPUs, summing to 18 s.", "Its runs, timed or not, include those on the perfect crystal, and any on an element, but not those behind its hull of competing phases."]}}